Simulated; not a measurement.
{"formula": "C20H11Br2NO2", "space_group": "P-1", "property": "electric field gradients and quadrupole couplings", "method": {"name": "r²SCAN+rVV10", "program": "dft", "known_error": "In our tests on 74 crystals, 83 quadrupole couplings of various elements lay typically 10% from the measured ones, and within 25% four times in five, though small ones can be far off."}, "notes": ["The gradients are for atoms at rest. Vzz is the tensor's principal value of largest size. A coupling is the size of eQVzz/h, for the isotope's tabulated quadrupole moment Q (Stone, IAEA, INDC(NDS)-0833, 2021). A site's number counts its element's sites in the structure's order.", "Our tests had no ²H, and no ¹⁴N in a molecule. Where water or a CH₃, NH₃ or NH₄ group turns, a measured coupling is an average, and can be far smaller."], "caution": "Some of these results are doubtful; see the notes after them.", "values": {"sites": {"C1": {"Vzz_1e21_V_per_m2": 2.0, "asymmetry": 0.89}, "C2": {"Vzz_1e21_V_per_m2": 2.68, "asymmetry": 0.2}, "C3": {"Vzz_1e21_V_per_m2": 3.19, "asymmetry": 0.19}, "C4": {"Vzz_1e21_V_per_m2": 2.74, "asymmetry": 0.44}, "C5": {"Vzz_1e21_V_per_m2": 2.66, "asymmetry": 0.59}, "C6": {"Vzz_1e21_V_per_m2": 2.74, "asymmetry": 0.16}, "C7": {"Vzz_1e21_V_per_m2": -3.75, "asymmetry": 0.66}, "C8": {"Vzz_1e21_V_per_m2": 2.75, "asymmetry": 0.43}, "C9": {"Vzz_1e21_V_per_m2": 2.77, "asymmetry": 0.41}, "C10": {"Vzz_1e21_V_per_m2": 3.04, "asymmetry": 0.21}, "C11": {"Vzz_1e21_V_per_m2": 2.78, "asymmetry": 0.79}, "C12": {"Vzz_1e21_V_per_m2": 2.69, "asymmetry": 0.6}, "C13": {"Vzz_1e21_V_per_m2": -2.98, "asymmetry": 0.91}, "C14": {"Vzz_1e21_V_per_m2": -3.07, "asymmetry": 0.93}, "C15": {"Vzz_1e21_V_per_m2": 3.08, "asymmetry": 0.2}, "C16": {"Vzz_1e21_V_per_m2": 2.55, "asymmetry": 0.36}, "C17": {"Vzz_1e21_V_per_m2": 2.66, "asymmetry": 0.36}, "C18": {"Vzz_1e21_V_per_m2": 3.05, "asymmetry": 0.34}, "C19": {"Vzz_1e21_V_per_m2": 3.11, "asymmetry": 0.23}, "C20": {"Vzz_1e21_V_per_m2": 3.08, "asymmetry": 0.11}, "H1": {"Vzz_1e21_V_per_m2": 2.87, "asymmetry": 0.06, "isotope": "2H", "quadrupole_coupling_size_MHz": 0.198, "highest_NQR_line_MHz": 0.151}, "H2": {"Vzz_1e21_V_per_m2": 2.86, "asymmetry": 0.08, "isotope": "2H", "quadrupole_coupling_size_MHz": 0.198, "highest_NQR_line_MHz": 0.153}, "H3": {"Vzz_1e21_V_per_m2": 2.91, "asymmetry": 0.06, "isotope": "2H", "quadrupole_coupling_size_MHz": 0.201, "highest_NQR_line_MHz": 0.153}, "H4": {"Vzz_1e21_V_per_m2": 2.89, "asymmetry": 0.07, "isotope": "2H", "quadrupole_coupling_size_MHz": 0.2, "highest_NQR_line_MHz": 0.153}, "H5": {"Vzz_1e21_V_per_m2": 2.86, "asymmetry": 0.06, "isotope": "2H", "quadrupole_coupling_size_MHz": 0.198, "highest_NQR_line_MHz": 0.151}, "H6": {"Vzz_1e21_V_per_m2": 2.87, "asymmetry": 0.06, "isotope": "2H", "quadrupole_coupling_size_MHz": 0.198, "highest_NQR_line_MHz": 0.152}, "H7": {"Vzz_1e21_V_per_m2": 2.89, "asymmetry": 0.06, "isotope": "2H", "quadrupole_coupling_size_MHz": 0.2, "highest_NQR_line_MHz": 0.153}, "H8": {"Vzz_1e21_V_per_m2": 2.89, "asymmetry": 0.07, "isotope": "2H", "quadrupole_coupling_size_MHz": 0.2, "highest_NQR_line_MHz": 0.153}, "H9": {"Vzz_1e21_V_per_m2": 2.89, "asymmetry": 0.05, "isotope": "2H", "quadrupole_coupling_size_MHz": 0.2, "highest_NQR_line_MHz": 0.152}, "H10": {"Vzz_1e21_V_per_m2": 2.79, "asymmetry": 0.05, "isotope": "2H", "quadrupole_coupling_size_MHz": 0.193, "highest_NQR_line_MHz": 0.147}, "H11": {"Vzz_1e21_V_per_m2": 2.88, "asymmetry": 0.07, "isotope": "2H", "quadrupole_coupling_size_MHz": 0.199, "highest_NQR_line_MHz": 0.153}, "O1": {"Vzz_1e21_V_per_m2": 16.7, "asymmetry": 0.55, "isotope": "17O", "quadrupole_coupling_size_MHz": 10.3, "highest_NQR_line_MHz": 2.94}, "O2": {"Vzz_1e21_V_per_m2": -15.2, "asymmetry": 0.12, "isotope": "17O", "quadrupole_coupling_size_MHz": 9.41, "highest_NQR_line_MHz": 2.81}, "N": {"Vzz_1e21_V_per_m2": -9.48, "asymmetry": 0.3, "isotope": "14N", "quadrupole_coupling_size_MHz": 4.69, "highest_NQR_line_MHz": 3.87}, "Br1": {"Vzz_1e21_V_per_m2": 76.8, "asymmetry": 0.09, "Vzz_axis": "towards a neighbouring C", "isotope": "79Br", "quadrupole_coupling_size_MHz": 573, "highest_NQR_line_MHz": 287}, "Br2": {"Vzz_1e21_V_per_m2": 76.6, "asymmetry": 0.09, "Vzz_axis": "towards a neighbouring C", "isotope": "79Br", "quadrupole_coupling_size_MHz": 572, "highest_NQR_line_MHz": 286}}}, "structure": {"cell": {"a": 9.077, "b": 9.661, "c": 11.008, "alpha": 67.58, "beta": 80.09, "gamma": 63.1}, "sites": [["C", "2i", 0.0235, 0.4214, 0.3573], ["C", "2i", 0.0505, 0.2679, 0.4571], ["C", "2i", 0.078, 0.9666, 0.6551], ["C", "2i", 0.0664, 0.895, 0.3572], ["C", "2i", 0.0856, 0.7412, 0.4557], ["C", "2i", 0.1281, 0.4405, 0.65], ["C", "2i", 0.1573, 0.4295, 0.2598], ["C", "2i", 0.163, 0.2776, 0.7397], ["C", "2i", 0.1997, 0.1216, 0.4752], ["C", "2i", 0.2123, 0.9759, 0.5709], ["C", "2i", 0.2147, 0.4959, 0.0352], ["C", "2i", 0.2542, 0.466, 0.5568], ["C", "2i", 0.2587, 0.6258, 0.9664], ["C", "2i", 0.2888, 0.3547, 0.0003], ["C", "2i", 0.314, 0.1503, 0.7399], ["C", "2i", 0.3718, 0.617, 0.8641], ["C", "2i", 0.4025, 0.3434, 0.8989], ["C", "2i", 0.4111, 0.331, 0.5632], ["C", "2i", 0.4403, 0.1775, 0.6526], ["C", "2i", 0.4427, 0.4757, 0.8301], ["H", "2i", 0.0901, 0.849, 0.7287], ["H", "2i", 0.0689, 0.2541, 0.8076], ["H", "2i", 0.1726, 0.8965, 0.2949], ["H", "2i", 0.3045, 0.1276, 0.4136], ["H", "2i", 0.3275, 0.8658, 0.5826], ["H", "2i", 0.338, 0.0269, 0.8089], ["H", "2i", 0.4077, 0.7175, 0.8137], ["H", "2i", 0.4593, 0.2321, 0.8743], ["H", "2i", 0.4395, 0.9246, 0.3424], ["H", "2i", 0.4669, 0.5333, 0.2483], ["H", "2i", 0.5052, 0.3558, 0.4956], ["O", "2i", 0.0971, 0.5069, 0.1333], ["O", "2i", 0.302, 0.3705, 0.2833], ["N", "2i", 0.2321, 0.612, 0.4641], ["Br", "2i", 0.1658, 0.8163, 0.0152], ["Br", "2i", 0.2331, 0.175, 0.0945]], "relaxed_in": "r²SCAN+rVV10", "starting_structure": "a measured one from the Crystallography Open Database"}, "ground_state": {"method": "r²SCAN+rVV10", "program": "dft", "energy_above_hull_meV_per_atom": 290, "magnetic_order": "none"}, "notes_on_the_results": {"notes": ["By Löwdin's projections, Br1's p orbital along the axis of Vzz holds 1.19 electrons, and the two across it 1.94 each on average; Br2's p orbital along the axis of Vzz holds 1.19 electrons, and the two across it 1.94 each on average. These counts move charge from anions to cations, so they compare only between sites with like neighbours, and to about 0.03 electron. In our tests such counts followed large changes of a gradient, but not always those of about 10%.", "Where the asymmetry is near 1, Vzz's sign and axis say little.", "The remaining notes are on the crystal's structure and ground state.", "In our tests on crystals of molecules, so narrow a gap in r²SCAN+rVV10 was typically 25 to 40% narrower than HSE06's, which may itself be too narrow."]}, "run_times": {"this_property": ["r²SCAN+rVV10 single point with electric field gradients (72 atoms, 48 k-points): 53 s on 16 vCPUs (Intel Xeon).", "r²SCAN+rVV10 single point (72 atoms, 48 k-points): 35 s on 16 vCPUs (AMD EPYC).", "Together these used 23 vCPU-minutes."]}}